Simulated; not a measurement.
{"fragment": "Ru(CO)5", "formula": "RuC5O5", "covered_by": "CH3CH(CH2)CH3*, 5 in the cell, or 3.1 a nm²", "abbreviations": {"CH3CH(CH2)CH3": "isobutyl, C4H9"}, "face": "RuAl(100)", "about": "Part of a network of reactions for the thermal atomic layer deposition of RuAl on itself. The slab was cut from the crystal at rev-vdW-DF2's lattice (a = 2.993 Å), and is 8.8 Å thick, with its lowest 57% of atoms held and Al outermost. In rev-vdW-DF2 it had the lowest surface energy of 8 endings of 5 low-index faces that aren't polar, each in its smallest cell, at chemical potentials midway between those of the film's equilibria with its two neighbouring solids. In rev-vdW-DF2's tests of this slab with Cl, CO and an adatom, a finer k-mesh than the energies' moved an energy of adsorption by up to 0.02 eV (0.9%), a wider cell (where the site was the same) by 0.02 eV (0.9%), and more held layers by 0.02 eV (1.2%), where the percentages are of those energies' mean size.", "method": "Plane-wave PAW DFT in our DFT code. rev-vdW-DF2 made the structures and vibrations, from starts that learned potentials proposed, and r²SCAN+rVV10, optB88-vdW and RPBE are single points on those structures. optB88-vdW is close kin to rev-vdW-DF2, so their agreement shows little. RPBE has no dispersion, so it binds large fragments too weakly, to the slab and to each other. A star marks what is adsorbed. Energies are electronic, with no zero-point energy unless they say so. PET-MAD ran with D3 dispersion. The slab is Al72Ru54, with its lowest 72 atoms held, in a cell of 1.61 nm² by 30 Å, with a dipole correction. Its k-mesh is 2×2 shifted for structures and 3×3 for energies, which are extrapolated from a Gaussian smearing of 0.2 eV. Each energy had a search for lower electronic states. rev-vdW-DF2's also tested for a magnet, and the other methods have spin only where it found one. In a bond or a structure the slab's atoms are marked (s) and the layer's (l), and z is from the slab's highest atom under the layer alone. Atoms count as bonded within 1.22 times the sum of their covalent radii plus 0.1 Å, and hollows of different stacking aren't told apart. Wavenumbers are with the slab held still, so by the reduced mass the stretch of a bond to one of its atoms is too low, by up to about half where that atom is much the lighter. The layer is held still too, so the stretch of a heavy atom's bond to one of its light atoms can be several times too low. The layer's copies are spectators, and whatever the equation names is added to them. Every structure has that same count, which stay whole on the slab but are arranged anew, and its energy is taken against the layer alone, as its own search arranged it, which needn't be the lowest way. What is added can squeeze the spectators into the rest of a small cell, which can cost more than on a wide face at this coverage. Only a metal atom that is added, bare or in a complex, may bond to spectators, and not if one of its ligands is their like. Any other bond to one counts as another species, and so as another step. Whether such a layer would form, or last at a process's temperature, isn't tested here.", "the_layer_alone_in_rev-vdW-DF2": {"copies_by_their_bonds": {"C to 1 Al": 5}}, "known_errors": ["Against 9 binding energies of H, O and small molecules on Ru, Rh and Ir, derived from measurements, the mean absolute error was 0.33 eV (29% of the mean size) in rev-vdW-DF2, 0.49 (43%) in r²SCAN+rVV10, 0.33 (29%) in optB88-vdW and 0.29 (25%) in RPBE. In rev-vdW-DF2, all of them were too strong. RPBE's error is mostly that of NH₃ and two alkanes, which it binds too weakly or not at all. In rev-vdW-DF2, 7 differences between them of over 0.2 eV (0.61 on average) were 25% off, and 100% had the right sign. So rev-vdW-DF2 missed our pass mark (0.2 eV and 25%, with differences under 50% off and 85% right in sign). Trends between faces are barely tested. No measured case had a halogen, a precursor or a large ligand, or was on Mo or a compound.", "In all 26 whole reactions that were checked against tabulated enthalpies (of metal halides, carbonyls and RuO₄), all four methods put the way from the gaseous precursor to the film too far uphill, by a mean 1.6 to 1.9 eV a molecule (47% to 57% of the mean size). Their spread doesn't show this error, and how it's shared among the steps is unknown.", "That check is of clean faces. Among spectators only two values were checked, water's binding among O on Ru and CO's barrier to burning among O on Rh (with 0.44 of a layer, against the measured 0.5), and the mean absolute error was 0.18 eV (20% of the mean size) in rev-vdW-DF2, 0.33 (37%) in r²SCAN+rVV10, 0.18 (21%) in optB88-vdW and 0.27 (30%) in RPBE. These are too few for a pass.", "A lower arrangement may exist. A fragment that is no step's reactant has seldom had such a start.", "Of 161 random states and tops on covered faces, a search twice as long from another seed found one lower by over 0.1 eV for 29 (18%), by 1.12 eV at most, and only a higher one for 25. It found one for 1 of the 2 that had none.", "In 14 random cases with no spin in the narrower cells, VASP's r²SCAN+rVV10 gave the saddles' heights over their two ends within 0.008 eV of this program's on average (1.0% of their mean size), and 0.04 eV at worst."], "search": "The learned potential PET-MAD relaxed 56 starts, and then 32 changes to the lowest. The starts brought the free molecule down onto the layer or into a hole in it, or took its poses from the clean face, so a lower form may lie behind a barrier. Some were set aside, as it broke up (3 starts). Another learned potential relaxed the lowest again. DFT relaxed 5 of the proposed structures.", "reaction": "Ru(CO)5(g) → Ru(CO)5*", "its_energy_eV": {"covered": {"rev-vdW-DF2": -1.71, "r²SCAN+rVV10": -1.9, "optB88-vdW": -1.83, "RPBE": 0.92, "range": "2.82 eV, 177% of their mean size (0.19 eV without RPBE)", "signs": "differ, but only by RPBE's"}, "clean": {"rev-vdW-DF2": -2.18, "r²SCAN+rVV10": -2.3, "optB88-vdW": -2.15, "RPBE": -0.41}}, "rise_from_the_clean_face_eV": {"rev-vdW-DF2": 0.47, "r²SCAN+rVV10": 0.4, "optB88-vdW": 0.32, "RPBE": 1.32, "range": "1.00 eV, 159% of their mean size (0.15 eV without RPBE)", "signs": "agree"}, "entrance": "PET-MAD pressed the molecule through the layer onto the slab and lifted it off in several ways, and DFT relaxed only the highest point of the lowest one or two, with the height of its centre held and springs that keep its bonds from stretching far, which can raise it. A point whose layer then moved by over 0.8 Å is passed over, so the easiest way in may be lower. It lay 6.9 Å from the slab, and at 0.03 eV against the free molecule in rev-vdW-DF2. So no clear barrier over the gas was seen, but the potential may hide one further in. The layer moved by up to 0.7 Å in that relaxation, so a point further in may lie higher.", "in_rev-vdW-DF2": {"bonded": "Ru to 2 Al; C to 4 Al and 1 Ru (×2); O to 2 Al (×2)", "bonded_on_the_clean_face": "Ru to 2 Al; C to 4 Al and 1 Ru (×2); O to 2 Al (×2)", "bonds_to_the_slab_Å": {"Ru1–Al(s)": [2.7, 2.79], "C6–Ru(s)": [2.06], "C6–Al(s)": [2.23, 2.25, 2.36, 2.39], "O7–Al(s)": [1.97, 2.0], "C8–Ru(s)": [2.07], "C8–Al(s)": [2.2, 2.23, 2.37, 2.4], "O9–Al(s)": [1.96, 1.99]}, "own_bonds_Å": {"Ru1–C2": 1.96, "C2–O3": 1.15, "Ru1–C4": 1.9, "C4–O5": 1.16, "Ru1–C6": 2.11, "C6–O7": 1.44, "Ru1–C8": 2.09, "C8–O9": 1.44, "Ru1–C10": 1.95, "C10–O11": 1.15}, "bader_charge_e": -3.95, "bader_charges_e": {"Ru1": 0.58, "C2": 0.97, "O3": -1.11, "C4": 0.89, "O5": -1.12, "C6": -0.66, "O7": -1.32, "C8": -0.72, "O9": -1.32, "C10": 0.96, "O11": -1.11}, "work_function_eV": {"the_layer_alone": 3.88, "with_it": 4.39}, "wavenumbers_cm-1": "47 72 80 86 89 96 115 122 155 226 246 315 332 367 377 398 401 420 427 455 469 479 489 490 523 543 624 645 851 872 1960 1988 2031", "to_the_nearest_spectators_Å": ["O5–H(l) 2.44", "O11–H(l) 2.49", "O3–H(l) 2.72"], "structure_Å": "Ru1 0.00 0.00 2.13; C2 -1.33 0.72 3.38; O3 -2.11 1.12 4.12; C4 1.37 1.02 2.96; O5 2.16 1.65 3.54; C6 0.91 -1.08 0.57; O7 1.82 -2.06 1.08; C8 -1.05 0.88 0.56; O9 -2.04 1.81 1.05; C10 0.29 -1.49 3.36; O11 0.41 -2.36 4.10; Al(s) -1.23 -1.24 -0.04; Al(s) 1.06 1.07 -0.11; Ru(s) 0.93 -1.11 -1.49; Al(s) 3.12 -1.30 -0.23; Al(s) 1.10 -3.32 -0.25; Ru(s) -1.09 0.91 -1.51; Al(s) -1.28 3.09 -0.26; Al(s) -3.30 1.08 -0.26; H(l) 4.26 2.87 3.76; H(l) 0.56 -4.82 3.75; H(l) -2.02 3.84 4.26"}, "run_times": ["a search for a fragment's layers with the learned potential PET-MAD (269 atoms): 10,760 s on 16 vCPUs (AMD EPYC).", "anneals by molecular dynamics, and relaxations with a learned potential, and not DFT (191 atoms): 39 s on one shared H100.", "relaxations with a learned potential, and not DFT, 2 runs (191 to 202 atoms): 1 to 2 s each on one shared H100.", "rev-vdW-DF2 relaxation of a slab in our DFT code, 9 runs (191 to 202 atoms): 204 to 1,146 s each on 16 vCPUs (AMD EPYC, Intel Xeon).", "rev-vdW-DF2 single point on a slab in our DFT code, with a search for lower electronic states, 4 runs (191 atoms): 59 to 381 s each on 16 vCPUs (AMD EPYC).", "a search for a fragment's poses with the learned potential PET-MAD (137 atoms): 2,208 s on 16 vCPUs (AMD EPYC).", "a search for a fragment's poses among spectators with the learned potential PET-MAD (202 atoms): 3,318 s on 16 vCPUs (AMD EPYC).", "r²SCAN+rVV10 single point on a slab in our DFT code, with a search for lower electronic states, 2 runs (191 atoms): 342 to 391 s each on 16 vCPUs (AMD EPYC).", "optB88-vdW single point on a slab in our DFT code, with a search for lower electronic states, 2 runs (191 atoms): 111 to 155 s each on 16 vCPUs (AMD EPYC).", "RPBE single point on a slab in our DFT code, with a search for lower electronic states, 2 runs (191 atoms): 91 to 180 s each on 16 vCPUs (AMD EPYC, Intel Xeon).", "rev-vdW-DF2 single point on a slab in our DFT code, with a search for lower electronic states, 4 runs (191 to 202 atoms): 198 to 478 s each on 32 vCPUs (AMD EPYC, Intel Xeon).", "rev-vdW-DF2 force constants of an adsorbate by finite differences in our DFT code, 2 runs (202 atoms): 994 to 3,743 s each on 16 vCPUs (AMD EPYC, Intel Xeon).", "r²SCAN+rVV10 single point on a slab in our DFT code, with a search for lower electronic states, 2 runs (202 atoms): 179 to 237 s each on 32 vCPUs (AMD EPYC).", "optB88-vdW single point on a slab in our DFT code, with a search for lower electronic states, 2 runs (202 atoms): 99 to 116 s each on 32 vCPUs (Intel Xeon).", "RPBE single point on a slab in our DFT code, with a search for lower electronic states, 2 runs (202 atoms): 53 to 64 s each on 32 vCPUs (AMD EPYC).", "rev-vdW-DF2 relaxation with a molecule's height held in our DFT code, with the learned potential PET-MAD choosing the steps, 2 runs (202 atoms): 487 to 1,908 s each on 16 vCPUs (Intel Xeon).", "a run of our DFT code that needed more memory (191 atoms): 270 s on 16 vCPUs (AMD EPYC)."]}